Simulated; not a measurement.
{"formula": "FeCuSb6", "space_group": "C2/m", "property": "Mössbauer parameters", "of": {"nucleus": "121Sb"}, "method": {"name": "r²SCAN", "program": "dft", "known_error": "In our tests its isomer shifts missed 16 measured ones by 0.5 mm/s on average, and its quadrupole couplings missed 83 measured ones of various elements, three of them Sb's, by 10% in the median."}, "notes": ["The parameters are for atoms at rest. Velocities are for the γ ray of 37.13 keV. The coupling is eQVzz, for the ground level's tabulated quadrupole moment Q of −543 mb (Stone, IAEA, INDC(NDS)-0833, 2021). A site's number counts its element's sites in the structure's order.", "The hyperfine field rests on the calculated magnetic order, leaves out its orbital and dipolar parts, and isn't given as a value. At Sb in Pd₂MnSb it was 15% too large (Phys. Rev. C 13, OSTI 7362589).", "The isomer shift is against InSb, from the density at the nucleus by a straight line that is fitted to the measured shifts of 16 sites. In our tests that line put InSb itself at +0.47 mm/s, and not at zero. How well it ranks similar crystals hasn't been tested.", "Spin–orbit coupling is left out, which can move the gradients at and beside Sb. In our tests it moved some heavy elements' by next to nothing, and Bi's in Bi₂Se₃ by over half.", "The gradients are those of the magnetic state, whose order, uneven filling of the orbitals or slight distortion can give a site a gradient or an asymmetry that the structure's symmetry forbids.", "The remaining notes are on the crystal's structure and ground state.", "r²SCAN puts the magnetic metals Cr, Fe and Co too low in energy beside many of their compounds, so one that has been made can seem unstable, most of all where that element is among its competing phases.", "r²SCAN can give a metal moments that are too large, or that the real one lacks, and can choose the wrong order."], "caution": "Some of these results are doubtful; see the notes after them.", "structure": {"cell": {"a": 13.024, "b": 9.187, "c": 9.226, "beta": 134.62}, "sites": [["Fe", "4e", 0.25, 0.25, 0], ["Cu", "4f", 0.25, 0.25, 0.5], ["Sb", "4i", 0.1519, 0, 0.3082], ["Sb", "4i", 0.1721, 0, 0.0146], ["Sb", "8j", 0.0088, 0.3423, 0.8476], ["Sb", "8j", 0.1562, 0.1622, 0.6652]], "relaxed_in": "r²SCAN", "starting_structure": "a calculated one from the Alexandria database"}, "values": {"sites": {"Sb1": {"isomer_shift_mm_per_s": -1.79, "quadrupole_coupling_mm_per_s": 2.19, "Vzz_1e21_V_per_m2": -5.0, "asymmetry": 0.29, "Vzz_axis": "at 65° to its shortest bond (to Cu)", "contact_hyperfine_field_T": null}, "Sb2": {"isomer_shift_mm_per_s": -0.78, "quadrupole_coupling_mm_per_s": 11.81, "Vzz_1e21_V_per_m2": -26.9, "asymmetry": 0.59, "Vzz_axis": "along b", "contact_hyperfine_field_T": null}, "Sb3": {"isomer_shift_mm_per_s": -1.25, "quadrupole_coupling_mm_per_s": 8.24, "Vzz_1e21_V_per_m2": -18.8, "asymmetry": 0.25, "Vzz_axis": "towards a neighbouring Fe", "contact_hyperfine_field_T": null}, "Sb4": {"isomer_shift_mm_per_s": -1.24, "quadrupole_coupling_mm_per_s": 7.47, "Vzz_1e21_V_per_m2": -17.0, "asymmetry": 0.41, "Vzz_axis": "towards a neighbouring Fe", "contact_hyperfine_field_T": null}}, "mean_isomer_shift_mm_per_s": -1.26}, "ground_state": {"method": "r²SCAN", "program": "dft", "energy_above_hull_meV_per_atom": 64, "magnetic_order": "ferromagnetic", "kind_of_order_is_decided_in_this_method": false}, "notes_on_the_results": {"notes": ["At Sb1, a coarser mesh of k-points changes the quadrupole coupling by 0.14 mm/s.", "At Sb1 the calculation gives a contact hyperfine field of −0.3 T, counted as positive along the crystal's net spin moment.", "At Sb2 the calculation gives a contact hyperfine field of −4.5 T, counted as positive along the crystal's net spin moment.", "At Sb3 the calculation gives a contact hyperfine field of +7.7 T, counted as positive along the crystal's net spin moment.", "At Sb4 the calculation gives a contact hyperfine field of +7.7 T, counted as positive along the crystal's net spin moment.", "By Löwdin's projections, Sb2's valence shell holds 1.71 s and 3.27 p electrons, of which the p orbital along the axis of Vzz holds 1.24 electrons, and the two across it 1.01 each on average; Sb3's valence shell holds 1.75 s and 3.31 p electrons, of which the p orbital along the axis of Vzz holds 1.20 electrons, and the two across it 1.05 each on average; Sb4's valence shell holds 1.75 s and 3.31 p electrons, of which the p orbital along the axis of Vzz holds 1.19 electrons, and the two across it 1.06 each on average. These counts move charge from anions to cations, so they compare only between sites with like neighbours, and to about 0.03 electron. In our tests such counts followed large changes of a gradient, but not always those of about 10%. In a few test crystals an s electron was worth about −19 mm/s of shift, and a p electron +1.", "The remaining notes are on the crystal's structure and ground state.", "The magnetic order is undecided, since the lowest states are too close to rank with confidence."]}, "run_times": {"this_property": ["r²SCAN single point with electric field gradients, 2 runs (16 atoms, spin-polarised): 2.6 min (252 k-points) and 3.5 min (500 k-points) on 16 vCPUs (Intel Xeon).", "r²SCAN single point (16 atoms, 252 k-points, spin-polarised): 3.7 min on 16 vCPUs (Intel Xeon).", "Together these used 2.6 vCPU-hours."]}}